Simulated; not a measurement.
{"formula": "Ba2CrO3Cl", "space_group": "P4/nmm", "property": "magnetic ground state among collinear orders", "method": {"name": "r²SCAN+U (U = 1 eV on Cr)", "program": "dft", "known_error": "On oxides and halides with a U in our tests, it told rightly whether a magnet has a net moment or is an antiferromagnet in 158 of 184, missed measured ordered moments by 0.3 μB on average, and gave an order to 10 of 11 that really have none. Its competing phases and elements may have used any of our builds. Put on one zero, their energies agreed within 0.13 meV per atom in nine of ten, but about one magnetic run in fifty ended in another state."}, "notes": ["The moments are spins alone, and a site's is that within a sphere whose radius is about 0.4 of its atom's shortest bond.", "In our tests on oxides, the gap in r²SCAN with a U missed measured ones by 0.5 eV on average, and was about as often too wide as too narrow."], "caution": "Some of these results are doubtful; see the notes after them.", "structure": {"origin_choice": 2, "cell": {"a": 4.063, "c": 15.013}, "sites": [["Ba", "2c", 0.25, 0.25, 0.0956], ["Ba", "2c", 0.25, 0.25, 0.3445], ["Cr", "2c", 0.25, 0.25, 0.7916], ["O", "2c", 0.25, 0.25, 0.9162], ["O", "4f", 0.75, 0.25, 0.2266], ["Cl", "2c", 0.25, 0.25, 0.577]], "relaxed_in": "r²SCAN+U (U = 1 eV on Cr)", "starting_structure": "a calculated one from the Open Quantum Materials Database"}, "values": {"magnetic_order": "antiferromagnetic", "kind_of_order_is_decided_in_this_method": false, "net_moment_μB_per_formula_unit": 0.0, "site_moments_μB": {"Cr": [2.32, -2.32]}, "list_of_orders": [{"order": "spins opposed in none of the Cr–Cr pairs at 4.06 Å, all at 6.89 Å and none at 9.21 Å", "energy_meV_per_magnetic_atom": -0.5}, {"order": "the ground state's order (spins opposed in none of the Cr–Cr pairs at 4.06 Å, all at 6.89 Å and all at 9.21 Å)", "energy_meV_per_magnetic_atom": -0.5}, {"order": "parallel spins", "energy_meV_per_magnetic_atom": 0}, {"order": "spins opposed in none of the Cr–Cr pairs at 4.06 Å, none at 6.89 Å and all at 9.21 Å", "energy_meV_per_magnetic_atom": 0.0}, {"order": "spins opposed in all of the Cr–Cr pairs at 4.06 Å, half at 6.89 Å and half at 9.21 Å", "energy_meV_per_magnetic_atom": 4.6}]}, "ground_state": {"method": "r²SCAN+U", "program": "dft", "energy_above_hull_meV_per_atom": 0}, "notes_on_the_results": {"notes": ["By their coarse meshes of k-points, the list's energies can be several meV off.", "The magnetic order is undecided, since the lowest states are too close to rank with confidence. One of them has a net moment of 3.0 μB per formula unit, and the values are for another. Spins are parallel out to 5.75 Å, and opposed in all of the Cr–Cr pairs at 6.89 Å and in none at 8.13 Å. The spins form alternating (001) layers, 6.3 to 8.8 Å apart. The pairs that O bridges at over 140° are Cr–O–Cr at 4.06 Å (165°), all parallel.", "This is the lowest state found from eight collinear starts. The list's distances and energies, per Cr, are from rougher runs with fewer k-points, on the structure relaxed from parallel spins. With the full k-points, and relaxed only where that promised a gain, this state lies 0.5 meV per Cr below parallel spins. Relaxing this order promised next to no gain, so its structure is the one to which the parallel start relaxed. The order that is lowest in the list has no final run to set against this one, so the pattern of the opposed spins is in doubt. In the rougher runs, an opposed order at +0.4 meV per Cr has a gap in r²SCAN+U that is 0.46 eV wider than parallel spins'. The list leaves out further states, from +0.4 up."]}}